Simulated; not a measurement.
{"formula": "Ba3CaPt2O9", "space_group": "C2/c", "property": "band gap", "method": {"name": "HSE06, without phonons or spin–orbit coupling", "program": "dft", "known_error": "In our one test on a magnet of a 4d or 5d metal HSE06's gap was about 2 eV wider than the measured one, and in 44 magnetic insulators of 3d metals it missed by 0.7 eV on average."}, "notes": ["The least direct gap is taken within one spin.", "HSE06's band edges were sought on its k-mesh, at points where the ground state's bands lie at or near their edges, and where its own levels pointed to a narrower gap. So a place that symmetry doesn't fix is usually taken from those bands, and is only rough.", "HSE06 with spin–orbit coupling isn't set up here for magnets.", "Spin–orbit coupling, which is left out, may change this gap.", "Coordinates of k are in the reciprocal axes of the conventional cell.", "The remaining notes are on the crystal's structure and ground state.", "Without a U, r²SCAN can turn an insulating oxide or halide with moments into a metal.", "r²SCAN can give a metal moments that are too large, or that the real one lacks, and can choose the wrong order."], "caution": "Some of these results are doubtful; see the notes after them.", "values": {"band_gap_eV": 0.65, "gap_type": "indirect, but nearly direct", "valence_top_at": "Γ", "conduction_bottom_at": "zone-boundary point k = (0.5, 0.5, −0.5)", "least_direct_gap_eV": 0.67, "least_direct_gap_at": "near k = (0.26, 0.25, −0.1)", "band_gap_with_spin_orbit_eV": null, "sizes_of_the_largest_moments_within_atomic_spheres_μB": {"Pt": 0.35, "O": 0.18}}, "structure": {"cell": {"a": 5.921, "b": 10.213, "c": 14.856, "beta": 92.29}, "sites": [["Ba", "4e", 0, 0.0054, 0.25], ["Ba", "8f", 0.008, 0.332, 0.586], ["Ca", "4a", 0, 0, 0], ["Pt", "8f", 0.0169, 0.3353, 0.1591], ["O", "4e", 0, 0.4849, 0.25], ["O", "8f", 0.0303, 0.1782, 0.0864], ["O", "8f", 0.2027, 0.412, 0.4252], ["O", "8f", 0.2223, 0.2612, 0.2606], ["O", "8f", 0.2345, 0.0874, 0.9027]], "relaxed_in": "r²SCAN", "starting_structure": "a guess, made by putting other elements into another crystal's structure, and relaxing or resizing it with learned potentials"}, "ground_state": {"method": "r²SCAN", "program": "dft", "energy_above_hull_meV_per_atom": 3, "band_gap_eV": 0.0, "band_gap_with_spin_orbit_eV": 0.0, "magnetic_order": "ferromagnetic"}, "notes_on_the_results": {"notes": ["Both edges belong to the minority spin.", "HSE06 can hold up moments and open a false gap in a compound of a 4d or 5d metal that is really a metal, as many ruthenates and molybdates are.", "The structure was relaxed as a metal's, since r²SCAN leaves it no gap.", "The remaining notes are on the crystal's structure and ground state.", "The moments vanish in a run with spin–orbit coupling, so the magnetic order that is given may exist only without it."]}, "run_times": {"this_property": ["HSE06 single point with band energies, 4 runs (30 atoms, 45 k-points, spin-polarised): from 3.1 min (bands at 14 k-points) to 3.7 min (bands at 15 k-points) on 32 vCPUs (AMD EPYC), summing to 14 min.", "PBEsol+U single point (30 atoms, 9 k-points, spin-polarised): 17 s on 4 vCPUs (AMD EPYC).", "HSE06 single point (30 atoms, 45 k-points, spin-polarised): 31 min on 32 vCPUs (AMD EPYC).", "Together these used 24 vCPU-hours."]}}